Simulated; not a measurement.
{"formula": "Pd3Se2S", "space_group": "P4_2/mbc", "property": "refractive index and optical absorption", "method": {"name": "r²SCAN by independent particles, moved to HSE06's gap, without excitons, local fields, phonons or spin–orbit coupling", "program": "dft", "known_error": "In our tests on 54 crystals with direct gaps over 1.2 eV, it missed the refractive index measured below the gap by 3% on average, while Abbe numbers were about a quarter too high, and absorption near the edge was often only half the measured."}, "notes": ["The onsets share the error of HSE06's gap. In our tests on nine compounds of Pd, Pt or Ir without moments, none an oxide, fluoride or chloride, HSE06 missed the measured gap by 0.3 eV on average, either way.", "Coordinates of k are in the reciprocal axes of the conventional cell."], "caution": "Some of these results are doubtful; see the notes after them.", "structure": {"cell": {"a": 11.483, "c": 6.978}, "sites": [["Pd", "8g", 0.1087, 0.6087, 0.25], ["Pd", "8h", 0.0442, 0.1312, 0], ["Pd", "8h", 0.2223, 0.3605, 0], ["Se", "16i", 0.114, 0.8221, 0.2231], ["S", "8g", 0.4051, 0.9051, 0.25]], "relaxed_in": "r²SCAN", "starting_structure": "a calculated one from the Materials Project"}, "values": {"refractive_index_at_long_wavelengths": 4.05, "electronic_permittivity": 16.4, "refractive_index_at_589_nm": 4.96, "refractive_index_at_589_nm_by_polarisation": {"across c": 4.96, "along c": 5.0}, "birefringence_at_long_wavelengths": 0.112, "birefringence_at_589_nm": 0.047, "abbe_number": null, "onset_of_direct_absorption_at_1_per_μm_eV": 1.23, "onset_above_band_gap_eV": 0.12, "onset_of_direct_absorption_at_10_per_μm_eV": 1.56, "direct_absorption_at_589_nm_per_μm": 41, "efficiency_of_an_ideal_solar_cell_0.5_μm_thick_by_direct_absorption_percent": 29.3}, "ground_state": {"method": "r²SCAN", "program": "dft", "energy_above_hull_meV_per_atom": 0, "magnetic_order": "none"}, "notes_on_the_results": {"notes": ["Every transition is moved up by 0.63 eV, which makes the least direct gap 1.17 eV, as in HSE06. The band gap in HSE06 is 1.11 eV, and without phonons nothing is absorbed between the two.", "The transition across r²SCAN's least direct gap, at a point near k = (0.03, 0.03, 0.39), is weak: its Kane energy 2|p|²/m is 0.30 eV, as a mean over polarisations (0.46 across c and 0.00 along c). That is summed over the 2 transitions within about 0.03 eV of the lowest. The first transition at that point whose mean Kane energy is 1 eV or more lies 0.61 eV higher.", "Some polarisation reaches 1 per μm at 1.19 eV, and at 1.42 eV all of them do, a spread of 0.23 eV. By axis, it is first reached at 1.19 eV across c and 1.42 eV along c.", "Up to 8 eV, the mean ε₂, smoothed by 0.1 eV, has a peak of 23 at 2.5 eV.", "Light of 589 nm lies above the direct gap, so the index there is the real part of a complex one, which we haven't tested and which can change fast with the wavelength. The mean index doesn't rise from 656 nm to 486, where it is 4.90 and 4.12, so it has no Abbe number.", "Sunlight (AM1.5G) offers 44.1 mA/cm² above the band gap of 1.11 eV, of which a film 500 nm thick on a mirror, with no reflection at its front, absorbs 39.2 by direct transitions. With only the radiative loss of a perfect absorber with that gap, a film's efficiency would be 29.3%. That is as uncertain as the absorption near the edge.", "The shift exceeds the gap that it corrects, so the strength of the absorption near the edge is uncertain.", "The remaining notes are on the crystal's structure and ground state.", "In r²SCAN, a gap as narrow as this crystal's is often half the real one, or less."]}, "run_times": {"this_property": ["HSE06 single point with band energies (48 atoms, 4 k-points, bands at 9 k-points): 2.0 min on 32 vCPUs (Intel Xeon).", "r²SCAN single point with independent-particle optics (48 atoms, 45 k-points, 666 bands, k·p interpolation between the k-points): 4.0 min on 16 vCPUs (Intel Xeon).", "r²SCAN single point with independent-particle optics (48 atoms, 45 k-points, 1 k-point for the optics, 186 empty bands): 86 s on 16 vCPUs (Intel Xeon).", "Together these used 2.5 vCPU-hours."]}}